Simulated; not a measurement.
{"formula": "Ca2YZn3", "space_group": "P4/mmm", "property": "orbital make-up of the electronic states", "method": {"name": "r²SCAN, with Löwdin's projections of the states", "program": "our DFT code", "known_error": "In our tests on 61 crystals, our DFT code and VASP agreed within 0.05 eV on a centre and 1 point on a share nine times in ten, but another choice of orbitals often changes a share by 10 to 60% of itself, and typically moves a centre by 0.1 eV, or by 0.3 for an early metal's d and 0.7 for a metal's p."}, "notes": ["Our DFT code projects the states on free atoms' orbitals, made orthogonal by Löwdin's method, and our own script averages over energy, so counts and shares are approximate.", "A shell's centre is the mean energy of the middle 80% of its filled states, over all its element's atoms, and its marks are the means around their 10% and 90% points. Its count includes its share of the bonds, so a formally empty shell has one too.", "In our tests against measurement (in arXiv:1505.05245 and arXiv:2007.11150), r²SCAN put the d states of Zn and Cd 1.6 to 3.2 eV too high.", "Energies are from the Fermi level, and states are counted down to −17 eV. A shell may have gaps between its marks, so its centre is a mean and needn't be a level. Weight in a distant band can pull a mark far out, and the centre too.", "Densities of states are of both spins, and are converged to about 5%, except beside narrow peaks and in dips. Those at the Fermi level are averaged over about 0.1 eV, so beside a steep edge they take in its tail.", "The rest of the states lies in shells that aren't named, such as most elements' outer s, or in no orbital, as between the atoms. Most metals' empty p shells aren't projected on, so their neighbours' counts and shares take in part of that weight.", "The empty d shell of Ca is projected on for the shares, and not for the counts.", "The d shells of Ca and Y are wide enough to take in part of the neighbours' states, so their weight in the filled states and at the Fermi level can be too high."], "structure": {"cell": {"a": 3.619, "c": 10.869}, "sites": [["Ca", "2g", 0, 0, 0.3304], ["Y", "1a", 0, 0, 0], ["Zn", "1d", 0.5, 0.5, 0.5], ["Zn", "2h", 0.5, 0.5, 0.1552]], "relaxed_in": "r²SCAN", "starting_structure": "a calculated one from the Alexandria database"}, "values": {"filled_shells": {"Y 4d": {"electrons_per_atom": 2.7, "centre_eV": -1.68, "lower_mark_eV": -4.5, "upper_mark_eV": -0.3}, "Zn 3d": {"electrons_per_atom": 10.0, "centre_eV": -7.18, "lower_mark_eV": -7.3, "upper_mark_eV": -7.1}}, "states_at_the_fermi_level_per_eV_per_atom": 0.59, "mean_states_per_eV_per_atom_in_ranges_from_the_fermi_level": {"−1.5 to 0 eV": 0.63, "−0.3 to 0 eV": 0.65, "0 to 0.3 eV": 0.65, "0 to 1.5 eV": 0.54}, "shares_at_the_fermi_level_percent": {"Ca 3d": 30, "Y 4d": 29, "Zn 3d": 1, "the rest": 39}, "states_at_the_fermi_level_per_eV_per_atom_of_its_element": {"Ca 3d": 0.54, "Y 4d": 1.04, "Zn 3d": 0.008}}, "ground_state": {"method": "r²SCAN", "program": "our DFT code", "energy_above_hull_meV_per_atom": 26, "magnetic_order": "none"}, "notes_on_the_results": {"notes": ["Within 1.5 eV of the Fermi level the density of states, per eV and atom and averaged over about 0.1 eV, is highest (0.85) at −0.70 eV. It stays above half of that from −1.43 to +0.62 eV. Within 1.5 eV of the Fermi level it is lowest (0.34) at the lower end of that range."]}, "run_times": {"this_property": ["Our DFT code, r²SCAN single point with density of states, 2 runs (6 atoms, 400 k-points, 1,944-point k-mesh for the density of states): 41 to 42 s each on 4 vCPUs (AMD EPYC).", "Of these, the runs added for the analysis of the shells (methods run: r²SCAN) used 2.7 vCPU-minutes.", "Of these, the runs added for the analysis of the Fermi level (methods run: r²SCAN) used 2.8 vCPU-minutes.", "A calculation may also rest on runs that weren't added for it."]}}